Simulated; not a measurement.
{"formula": "MnO", "space_group": "R-3m", "property": "relaxed structure and ground state", "method": {"name": "PBE", "program": "dft", "in_general": "The crystal is relaxed with density functional theory in a plane-wave PAW code, using PBE, a GGA functional, with spin. DFT starts from a learned potential's guess (PET-MAD or PET-OMat) where that lies near the starting structure, and from the starting structure too where the guess goes far. A few collinear magnetic orders are tried wherever a moment survives, and the relaxation keeps the starting symmetry unless such an order lowers it. All this is at 0 K, for perfectly ordered crystals, without zero-point energy, spin–orbit coupling, a Hubbard U or long-range dispersion forces."}, "values": {"volume_Å3_per_atom": 10.88, "density_g_per_cm3": 5.41, "formation_energy_eV_per_atom": -1.253, "band_gap_eV": 0.85, "least_direct_gap_eV": 1.41, "magnetic_order": "antiferromagnetic", "net_spin_moment_μB_per_formula_unit": 0.0, "largest_atomic_spin_moment_μB": 4.04}, "structure": {"cell": {"a": 3.183, "c": 7.445}, "sites": [["Mn", "3a", 0, 0, 0], ["O", "3b", 0, 0, 0.5]], "relaxed_in": "PBE", "starting_structure": "a measured one from the Crystallography Open Database", "before_relaxation": {"space_group": "Fm-3m", "cell": {"a": 4.446}, "sites": [["Mn", "4a", 0, 0, 0], ["O", "4b", 0.5, 0.5, 0.5]]}}, "measured": ["Measured at an unlisted temperature, in space group Fm-3m: a = 4.446 Å (Zhang, Physics and Chemistry of Minerals, 1999; COD 9006658). The relaxed volume is 0.9% smaller. The relaxed crystal is less symmetric than the measured one: its cell's shape differs by strains of up to 3.1%."], "notes_on_the_results": {"notes": ["Relaxed MnO: space group R-3m, 2 atoms in the primitive cell, 10.88 Å³ per atom, 5.41 g/cm³", "The crystal began in space group Fm-3m with 2 atoms in the primitive cell, and lost some of that symmetry.", "Neighbours: Mn has 6 O at 2.22 Å [MnO₆ octahedron]. O has 6 Mn at 2.22 Å. The shortest Mn–Mn distance is 3.09 Å.", "Formation energy: −1.253 eV per atom, from α-Mn (space group I-43m, taken as ferrimagnetic, unlike the real metal) and O₂ molecules.", "Magnetism: antiferromagnetic, with no net moment. Spins are opposed in all of the Mn–Mn pairs at 3.09 Å and in none at 3.18 Å. The spins form alternating (001) layers, 2.5 Å apart. In the usual cubic axes of the undistorted crystal, they are (111) layers. The pairs that O bridges at over 140° are Mn–O–Mn at 4.43 Å (180°), all opposed. The moments within atomic spheres, whose radii are about 0.4 of each atom's shortest bond and so grow with it, are Mn ±4.04 μB.", "This is the lowest state found from six collinear starts. On the structure relaxed from parallel spins, rougher runs with fewer k-points give the states these energies in meV per Mn, by the share of Mn–Mn pairs that are opposed: this order (half at 3.14 Å and all at 4.44 Å), −149; 2/3 at 3.14 Å and 1/3 at 4.44 Å, −121; 2/3 at 3.14 Å and none at 4.44 Å, −81; 1/3 at 3.14 Å and 1/3 at 4.44 Å, −72; parallel, 0. With each relaxed and with the full k-points, this state lies 163 meV per Mn below parallel spins. The list leaves out further states, from −66 up. In the list, the states at −121, −81, −72 and 0 are metals.", "Band gap (PBE): 0.85 eV, indirect. The least direct gap is 1.41 eV. That is in the zone of the magnetic cell, which is twice as large as the crystal's primitive cell and folds its bands."]}, "run_times": {"this_calculation": ["PBE single point, 10 runs (spin-polarised): from 1 s (2 atoms, 7×7×7 k-mesh) to 7 s (4 atoms, 512 k-points, light settings) on 4 vCPUs (Intel Xeon), summing to 32 s.", "PBE relaxation, 3 runs (spin-polarised): from 6 s (4 atoms, 500 k-points, 5 steps) to 24 s (2 atoms, 16×16×16 k-mesh, 5 steps) on 4 vCPUs (Intel Xeon), summing to 41 s.", "PBE single point with band energies, 3 runs (4 atoms, 864 k-points, spin-polarised): from 3 s (bands at 29 k-points) to 7 s (bands at 300 k-points) on 4 vCPUs (Intel Xeon), summing to 13 s.", "Together these used 5.7 vCPU-minutes."]}}